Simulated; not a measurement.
{"formula": "Sc3Mg3Pt2Au", "space_group": "P-62m", "property": "Mössbauer parameters", "of": {"nucleus": "197Au"}, "method": {"name": "r²SCAN", "program": "dft", "known_error": "Those of linear gold(I) were 11 to 38% too small, and those of square-planar gold(III) up to 1.9 mm/s off, most of all where the measured one is near zero."}, "notes": ["Spin–orbit coupling is left out, which can move the gradients at and beside Pt and Au. In our tests it moved some heavy elements' by next to nothing, and Bi's in Bi₂Se₃ by over half.", "The line was fitted to shifts from −1.47 to +2.45 mm/s, so one outside that range may be further off."], "structure": {"cell": {"a": 7.169, "c": 3.891}, "sites": [["Sc", "3f", 0.4143, 0, 0], ["Mg", "3g", 0.7432, 0, 0.5], ["Pt", "2d", "1/3", "2/3", 0.5], ["Au", "1a", 0, 0, 0]], "relaxed_in": "r²SCAN", "starting_structure": "a calculated one from the Open Quantum Materials Database"}, "values": {"sites": {"Au": {"isomer_shift_mm_per_s": null, "quadrupole_splitting_mm_per_s": 1.45, "Vzz_1e21_V_per_m2": 13.7, "asymmetry": 0, "Vzz_axis": "along c"}}}, "ground_state": {"method": "r²SCAN", "program": "dft", "energy_above_hull_meV_per_atom": 28, "magnetic_order": "none"}, "notes_on_the_results": {"notes": ["The parameters are for atoms at rest. Velocities are for the γ ray of 77.3 keV. The splitting has the sign of eQVzz, for the ground level's tabulated quadrupole moment Q of +547 mb (Stone, IAEA, INDC(NDS)-0833, 2021).", "At Au the isomer shift comes out as +6.98 mm/s.", "By Löwdin's projections in the DFT code, Au's d orbitals hold 9.75 electrons, and dxy + dx²−y² − (dxz + dyz)/2 − dz² is −0.04, with z along the axis of Vzz. These counts move charge from anions to cations, so they compare only between sites with like neighbours, and to about 0.03 electron. A positive imbalance makes Vzz more positive, but uneven p orbitals, which aren't counted, often outweigh it.", "The isomer shift is against a source in Pt, from the density at the nucleus by a straight line that is fitted to the measured shifts of 12 sites. It misses those by nearly a fifth of their range, so the shift isn't given as a value."]}, "run_times": {"this_property": ["r²SCAN single point with electric field gradients (9 atoms, 3,024 k-points): 3.2 min on 4 vCPUs (Intel Xeon).", "r²SCAN single point with electric field gradients on a coarser k-mesh as a check (9 atoms, 1,296 k-points): 38 s on 4 vCPUs (Intel Xeon).", "r²SCAN single point (9 atoms, 637 k-points): 25 s on 4 vCPUs (AMD EPYC).", "Together these used 17 vCPU-minutes."]}}